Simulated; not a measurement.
{"formula": "Rb2SbBr6", "space_group": "Fm-3m", "property": "orbital make-up of the electronic states", "method": {"name": "r²SCAN+rVV10, with Löwdin's projections of the states", "program": "our DFT code", "known_error": "In our tests on 61 crystals, our DFT code and VASP agreed within 0.05 eV on a centre and 1 point on a share nine times in ten, but another choice of orbitals often changes a share by 10 to 60% of itself, and typically moves a centre by 0.1 eV, or by 0.3 for an early metal's d and 0.7 for a metal's p."}, "notes": ["Our DFT code projects the states on free atoms' orbitals, made orthogonal by Löwdin's method, and our own script averages over energy, so counts and shares are approximate.", "A shell's centre is the mean energy of the middle 80% of its filled states, over all its element's atoms, and its marks are the means around their 10% and 90% points. Its count includes its share of the bonds, so a formally empty shell has one too.", "Energies are from the Fermi level, and states are counted down to −17 eV. A shell may have gaps between its marks, so its centre is a mean and needn't be a level. Weight in a distant band can pull a mark far out, and the centre too.", "Densities of states are of both spins, and are converged to about 5%, except beside narrow peaks and in dips. Those at the Fermi level are averaged over about 0.1 eV, so beside a steep edge they take in its tail.", "The empty d shell of Rb isn't projected on, though those of Ca, Sr and Ba are. So the other atoms' figures take in part of that weight, and can read up to about a fifth higher than they would beside one of those three.", "The rest of the states lies in shells that aren't named, such as most elements' outer s, or in no orbital, as between the atoms. Most metals' empty p shells aren't projected on, so their neighbours' counts and shares take in part of that weight.", "These states are calculated without spin–orbit coupling, which would split Br 4p, Rb 4p and Sb 5p."], "caution": "The crystal's structure or ground state is in some doubt; see the notes after the results.", "values": {"filled_shells": {"Rb 4p": {"electrons_per_atom": 6.0, "centre_eV": -10.53, "lower_mark_eV": -10.6, "upper_mark_eV": -10.5}, "Sb 5s": {"electrons_per_atom": 1.7, "centre_eV": -9.19, "lower_mark_eV": -14.8, "upper_mark_eV": -1.6}, "Sb 5p": {"electrons_per_atom": 2.3, "centre_eV": null, "lower_mark_eV": null, "upper_mark_eV": -4.2}, "Br 4p": {"electrons_per_atom": 5.4, "centre_eV": -2.54, "lower_mark_eV": -4.5, "upper_mark_eV": -1.5}}, "states_at_the_fermi_level_per_eV_per_atom": 0.34, "mean_states_per_eV_per_atom_in_ranges_from_the_fermi_level": {"−1.5 to 0 eV": 0.23, "−0.3 to 0 eV": 0.23, "0 to 0.3 eV": 0.37, "0 to 1.5 eV": 0.074}, "shares_at_the_fermi_level_percent": {"Br 4p": 73, "Sb 5s": 25, "the rest": 2}, "states_at_the_fermi_level_per_eV_per_atom_of_its_element": {"Sb 5s": 0.77, "Sb 5p": 0.012, "Br 4p": 0.37}}, "structure": {"cell": {"a": 10.608}, "sites": [["Rb", "8c", 0.25, 0.25, 0.25], ["Sb", "4a", 0, 0, 0], ["Br", "24e", 0.2525, 0, 0]], "relaxed_in": "r²SCAN+rVV10", "starting_structure": "a calculated one from the Materials Project"}, "ground_state": {"method": "r²SCAN+rVV10", "program": "our DFT code", "energy_above_hull_meV_per_atom": 0, "magnetic_order": "none"}, "notes_on_the_results": {"notes": ["Part of Sb 5p lies far down, among the s bands, which pull its lower mark down to −15.0 eV, and can pull its centre too, which comes out at −6.03 eV, so neither is given as a value.", "Within 1.5 eV of the Fermi level the density of states, per eV and atom and averaged over about 0.1 eV, is highest (1.09) at the lower end of that range. Within 1.5 eV of the Fermi level it is lowest (0.000) at the upper end of that range.", "The remaining notes are on the crystal's structure and ground state.", "The crystal's relaxation began in space group I4_1/a with 36 atoms in the primitive cell, and ended within 0.03 Å of the higher symmetry of space group Fm-3m.", "By the formula's charges, its Sb has a partly filled s shell, so in the real crystal those ions may split into two valences and open a gap. In our tests BaBiO₃, SrBiO₃ and BiO₂ were metals with one Bi site, but had gaps in lower forms with two."]}, "run_times": {"this_property": ["Our DFT code, r²SCAN+rVV10 single point with density of states (9 atoms, 6×6×6 k-mesh, 11×11×11 k-mesh for the density of states): 13 s on 16 vCPUs (Intel Xeon)."]}}